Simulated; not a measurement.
{"formula": "PbCdOF2", "space_group": "Cmcm", "property": "refractive index and optical absorption", "method": {"name": "r²SCAN+rVV10 by independent particles, moved to HSE06's gap, without excitons, local fields, phonons or spin–orbit coupling", "program": "dft", "known_error": "In our tests on 54 crystals with direct gaps over 1.2 eV, it missed the refractive index measured below the gap by 3% on average, while Abbe numbers were about a quarter too high, and absorption near the edge was often only half the measured."}, "notes": ["Local fields would lower the index and the absorption most for light polarised perpendicular to its layers. In our tests on four layered semiconductors, that index less the one within the layers was 0.2 to 0.6 too high, so a large birefringence may be half the real one, and a small one many times too small or of the wrong sign. If p, d or f levels of Pb form a band edge, spin–orbit coupling mixes them, which can brighten a weak or forbidden transition, though not one that parity forbids, and can shrink the spread between polarisations.", "The onsets share the error of HSE06's gap. In our tests on 150 semiconductors to which it gave 1 to 4 eV, HSE06 missed the measured gap by 0.3 eV on average, and was up to about 1 eV too narrow in ionic ones.", "In our tests on five halides of Tl or Pb, HSE06's gap with the coupling was 0.4 to 1.0 eV narrower than the measured one.", "Coordinates of k are in the reciprocal axes of the conventional cell.", "The remaining notes are on the crystal's structure and ground state.", "The gap of an oxide of Zn, Cd, In or tetravalent Sn in r²SCAN+rVV10 is often half the real one."], "caution": "Some of these results are doubtful; see the notes after them.", "values": {"refractive_index_at_long_wavelengths": 1.97, "electronic_permittivity": 3.87, "refractive_index_at_589_nm": 2.02, "refractive_index_at_589_nm_by_polarisation": {"along a": 2.05, "along b": 2.06, "along c": 1.95}, "birefringence_at_long_wavelengths": 0.084, "birefringence_at_589_nm": 0.106, "abbe_number": 23, "onset_of_direct_absorption_at_1_per_μm_eV": 3.75, "onset_above_band_gap_eV": 0.58, "onset_of_direct_absorption_at_10_per_μm_eV": 4.83, "direct_absorption_at_589_nm_per_μm": 0, "efficiency_of_an_ideal_solar_cell_0.5_μm_thick_by_direct_absorption_percent": 0.6}, "structure": {"cell": {"a": 3.593, "b": 10.961, "c": 7.83}, "sites": [["Pb", "4c", 0, 0.2793, 0.25], ["Cd", "4a", 0, 0, 0], ["O", "4c", 0, 0.9145, 0.25], ["F", "8f", 0, 0.3643, 0.5403]], "relaxed_in": "r²SCAN+rVV10", "starting_structure": "a calculated one from the Alexandria database"}, "ground_state": {"method": "r²SCAN+rVV10", "program": "dft", "energy_above_hull_meV_per_atom": 14, "magnetic_order": "none"}, "notes_on_the_results": {"notes": ["Every transition is moved up by 0.81 eV, which makes the least direct gap 3.17 eV, as in HSE06. That is also its band gap.", "The transition across r²SCAN+rVV10's least direct gap, at the zone-boundary point k = (0, 1, 0), is forbidden or nearly so: its Kane energy 2|p|²/m is under 0.01 eV. The first transition at that point whose mean Kane energy is 1 eV or more lies 0.59 eV higher.", "Direct absorption that is under 1 per μm, but can still matter in a thick piece, begins at the least direct gap of 3.17 eV.", "Some polarisation reaches 1 per μm at 3.74 eV, and at 4.60 eV all of them do, a spread of 0.87 eV. By axis, it is first reached at 4.24 eV along a, 3.74 eV along b and 4.60 eV along c.", "Up to 10 eV, the mean ε₂, smoothed by 0.1 eV, has peaks of 5.7 at 5.9 eV and 4.3 at 8.0 eV.", "Sunlight (AM1.5G) offers 1.1 mA/cm² above the band gap of 3.17 eV, of which a film 500 nm thick on a mirror, with no reflection at its front, absorbs 0.2. With only the radiative loss of a perfect absorber with that gap, a film's efficiency would be 0.6%.", "Spin–orbit coupling, which is left out, narrows the least direct gap by 0.11 eV, and may move the onsets by as much."]}, "run_times": {"this_property": ["HSE06 single point with band energies (10 atoms, 81 k-points, bands at 2 k-points): 9 s on 16 vCPUs (AMD EPYC).", "r²SCAN+rVV10 single point with independent-particle optics (10 atoms, 120 k-points, 60-point k-mesh for the optics, 87 bands, k·p interpolation between the k-points): 31 s on 4 vCPUs (AMD EPYC).", "r²SCAN+rVV10 single point with independent-particle optics (10 atoms, 120 k-points, 1 k-point for the optics, 16 empty bands): 13 s on 4 vCPUs (AMD EPYC).", "Together these used 5.3 vCPU-minutes."]}}